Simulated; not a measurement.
{"formula": "NiRhB", "space_group": "C2/m", "property": "electric field gradients and quadrupole couplings", "method": {"name": "r²SCAN", "program": "our DFT code", "known_error": "In our tests on 74 crystals, 83 quadrupole couplings of various elements lay typically 10% from the measured ones, and within 25% four times in five, though small ones can be far off."}, "notes": ["The gradients are for atoms at rest. Vzz is the tensor's principal value of largest size. A coupling is the size of eQVzz/h, for the isotope's tabulated quadrupole moment Q (Stone, IAEA, INDC(NDS)-0833, 2021).", "The gradient at Ni is less sure than the known error says. In our repeats of gradients over 0.3 × 10²¹ V/m² that passed our other checks, our DFT code's and VASP's sizes differed by over a quarter at 17 of 48 sites of Ni and 12 of 44 of Ir, against 4% of all others."], "caution": "Some of these results are doubtful; see the notes after them.", "structure": {"cell": {"a": 8.38, "b": 2.917, "c": 5.926, "beta": 124.45}, "sites": [["Ni", "4i", 0.1828, 0, 0.092], ["Rh", "4i", 0.4271, 0, 0.6509], ["B", "4i", 0.1353, 0, 0.6733]], "relaxed_in": "r²SCAN", "starting_structure": "a calculated one from the Alexandria database"}, "values": {"sites": {"Ni": {"Vzz_1e21_V_per_m2": -2.84, "asymmetry": 0.26, "isotope": "61Ni", "quadrupole_coupling_size_MHz": 11.1, "highest_NQR_line_MHz": 5.63}, "Rh": {"Vzz_1e21_V_per_m2": -1.75, "asymmetry": 0.56}, "B": {"Vzz_1e21_V_per_m2": -0.35, "asymmetry": 0.16, "Vzz_axis": "along b", "isotope": "11B", "quadrupole_coupling_size_MHz": 0.345, "highest_NQR_line_MHz": 0.173}}}, "ground_state": {"method": "r²SCAN", "program": "our DFT code", "energy_above_hull_meV_per_atom": 42, "magnetic_order": "none"}, "notes_on_the_results": {"notes": ["By Löwdin's projections, B's p orbital along the axis of Vzz holds 0.88 electrons, and the two across it 0.88 each on average. These counts move charge from anions to cations, so they compare only between sites with like neighbours, and to about 0.03 electron. In our tests an imbalance of under 0.2 electron followed the gradient poorly.", "At Ni and Rh, a coarser mesh of k-points may change the gradient by up to a quarter, or by 0.04 × 10²¹ V/m² where it is small."]}, "run_times": {"this_property": ["Our DFT code, r²SCAN single point with electric field gradients, 2 runs (6 atoms): 14 s (3,267 k-points) and 30 s (7,056 k-points) on 16 vCPUs (AMD EPYC).", "Our DFT code, r²SCAN single point (6 atoms, 1,512 k-points): 34 s on 4 vCPUs (AMD EPYC).", "Together these used 14 vCPU-minutes."]}}